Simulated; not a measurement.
{"formula": "Pd4Cu5", "space_group": "I4/mmm", "property": "optical response and colour of a metal", "method": {"name": "r²SCAN", "program": "dft", "known_error": "In our tests on 21 metals, its reflectance near 633 nm missed the measured one by 4 percentage points in the median, but by 19 to 28 in copper, TiN and AuAl₂, and in an earlier test by 38 in VN."}, "notes": ["The spectrum is that of independent particles, without local fields or spin–orbit coupling. The free electrons' damping isn't calculated, but taken as 0.1 eV. The transitions between bands are smeared by 0.1 eV, and their lifetimes, which would smooth peaks and dips, are left out.", "A reflectance is a flat surface's at normal incidence, and the colour is that of its mirror reflection in daylight. They and ε are means over polarisations. The film is free-standing and has that mean ε, and the sunlight is AM1.5G. The sphere is far smaller than the wavelength, and a value for a range is a mean over photon energy.", "r²SCAN puts the filled d bands of Cu too high, so any transitions from them begin too low, in a true metal by some tenths of an eV.", "The lowest plasmon is taken as the first energy at which ε₁ rises through zero with an ε₂ under 2, or under 5 if that zero is sharp."], "structure": {"cell": {"a": 8.059, "c": 3.64}, "sites": [["Pd", "8h", 0.3341, 0.3341, 0], ["Cu", "2a", 0, 0, 0], ["Cu", "8i", 0.3403, 0, 0]], "relaxed_in": "r²SCAN", "starting_structure": "a calculated one from the Alexandria database"}, "values": {"unscreened_plasma_energy_of_free_electrons_eV": 6.02, "least_unscreened_plasma_energy_over_polarisations_eV": 5.88, "polarisation_of_plasmon_and_onset": "none, as they are those of the mean ε", "lowest_plasmon_eV": null, "interband_onset_eV": null, "reflectance_percent": {"450 nm": 54, "550 nm": 60, "633 nm": 66, "650 nm": 67}, "permittivity_at_633_nm": {"ε1": -11, "ε2": 16}, "interband_ε2": {"0.5 eV": 45, "0.75 eV": 31, "1 eV": 29, "1.25 eV": 25, "1.5 eV": 23, "2 eV": 15, "3 eV": 10, "5 eV": 6.1}, "plasmonic_quality_−ε1/ε2_at_633_nm": 0.66, "colour_CIELAB": {"L*": 82, "a*": 2, "b*": 6, "C*": 7}, "sunlight_absorbed_by_an_opaque_piece_percent": 33, "daylight_through_a_10_nm_film_percent": 30, "width_of_hyperbolic_range_eV": 0.0, "absorption_of_a_small_sphere_in_water_um2_per_um3": {"400 to 700 nm": 20, "700 to 1350 nm": 4.7}, "mean_interband_ε2_from_800_to_2500_nm": 29}, "ground_state": {"method": "r²SCAN", "program": "dft", "energy_above_hull_meV_per_atom": 42, "magnetic_order": "none"}, "notes_on_the_results": {"notes": ["The free electrons' plasma energy is 6.02 eV (5.9 across c and 6.3 along c). The mean ε₁ first rises through zero at 7.52 eV, but with an ε₂ of 2.4 that is too damped to count as a plasmon. With such a loss a zero counts only if its width is under a fifth of its energy, and this one's width is 3.88 eV. The mean ε has no plasmon up to 24 eV.", "The mean ε₂ of the transitions between bands is already over 1 at 0.3 eV, the lowest energy that is looked at, so no onset is given.", "At 633 nm, depending on the polarisation, it reflects 65% across c and 70% along c, a contrast of 5 points.", "The absorption of a small sphere of it in water has no strong, clear peak between 0.5 and 5 eV, but rises to 79 μm² per μm³ by 5 eV. The sphere's plasmon needs ε₁ near −3.5 and a small ε₂.", "The remaining notes are on the crystal's structure and ground state.", "Another structure of this formula, one from Alexandria in space group Immm, lies 12 meV per atom below the crystal."]}, "run_times": {"this_property": ["r²SCAN single point with independent-particle optics (9 atoms, 648 k-points, 144 bands, k·p interpolation between the k-points): 2.3 min on 4 vCPUs (Intel Xeon)."]}}